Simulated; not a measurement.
{"formula": "Ti4ON3", "space_group": "Pm-3m", "property": "core-level shift in X-ray photoemission", "of": {"line": "N 1s", "reference": "TiN, in space group 225"}, "method": {"name": "r²SCAN without spin–orbit coupling, with a core electron lifted to the Fermi level on one atom in a supercell of 64 atoms, and the valence electrons relaxed (ΔSCF). Our own script subtracts the reference crystal's result", "program": "VASP 6.6.1", "known_error": "In our tests on 43 lines of metals it missed the measured shifts by 0.3 eV on average, and Pd's and Pt's in intermetallics were about 0.6 too high."}, "notes": ["A positive shift is a higher binding energy than the reference's. The initial-state part is from the level's depth in the ground state, and the screening part is positive where the hole is screened less well than in the reference. Satellites, vibrations and surfaces are left out.", "The level's depth is from the crystal's own cell, and the screening part from two runs of the supercell with the same settings, with the hole and without. There the hole's atom is a species of its own, and the others may have softer PAW files.", "The reference was calculated at its measured structure."], "values": {"binding_energy_from_the_fermi_level_eV": 397.28, "binding_energy_shift_eV": 0.11, "initial_state_part_eV": 0.13, "screening_part_eV": -0.01, "counted_from": "the Fermi level", "reference_counted_from": "the Fermi level"}, "structure": {"cell": {"a": 4.238}, "sites": [["Ti", "1a", 0, 0, 0], ["Ti", "3c", 0, 0.5, 0.5], ["O", "1b", 0.5, 0.5, 0.5], ["N", "3d", 0.5, 0, 0]], "relaxed_in": "r²SCAN", "starting_structure": "an ordered model of a disordered alloy, made by putting other elements into a structure from the Materials Project or the Crystallography Open Database and relaxing it with the learned potential PET-OMat"}, "ground_state": {"method": "r²SCAN", "program": "our DFT code", "energy_above_hull_meV_per_atom": 59, "magnetic_order": "none"}, "run_times": {"this_property": ["VASP, r²SCAN ground state with its core levels, 2 runs: 46 s (2 atoms, 22×22×22 k-mesh) and 50 s (8 atoms, 1,372 k-points) on 16 vCPUs.", "VASP, r²SCAN ΔSCF core-level binding energy from a ground state and a core-hole run, 2 runs: 6.1 min (54 atoms, 4×4×4 k-mesh) and 12 min (64 atoms, 54 k-points) on 16 vCPUs (AMD EPYC).", "Together these used 5.3 vCPU-hours.", "Its runs, timed or not, include those on its reference."]}}